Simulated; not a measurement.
{"material": "amorphous As₂₈Ga₁₂Ge₁₁Se₄₉", "family": "selector and phase-change alloys", "design": {"base": "Se", "second": "Ge", "second_percent": 11, "third": "As", "third_percent": 28, "fourth": "Ga", "fourth_percent": 12}, "nominal_atomic_percent": {"As": 28.0, "Ga": 12.0, "Ge": 11.0, "Se": 49.0}, "method": "One cell of this glass, which learned potentials quenched from the melt and DFT then relaxed. One cell's values scatter about the glass's. The melts were cooled under a load, which was chosen to bring six trial glasses near their measured densities. So fast a quench leaves more disorder than a real glass has, and the composition may really crystallise or unmix. VASP then calculated the cells in r²SCAN+rVV10 at one k-point, without spin. A cell counts as relaxed if no force is over 0.15 eV/Å. A learned potential proposes how the ions follow a strain or a field, and directions in which it slides are pinned. That can leave one cell's modulus a fifth too high. The moduli are Voigt's averages, an upper bound. Neighbours are counted within 0.4 Å of the sum of their covalent radii but not across four-membered rings, and their means are over the atoms. The mean bond length averages each kind of bond's median. The formation energy is from the elements' crystals and molecules, whose runs had their own cutoff and k-meshes, with no correction. The electrons' responses are plain r²SCAN's. The spectrum is of independent electrons on a finer mesh, with the empty bands raised by HSE06's shift. Tauc's line is fitted where α is 100,000 to 400,000 per cm. The index is at 1550 nm, from that spectrum alone. The index leaves out the defects' absorption, below the Tauc gap or under 0.25 eV in r²SCAN. A nearly gapless cell's index can be a fifth from the others'.", "check_against_measurements": {"summary": "Against measurements on chalcogenide films and glasses, this method's mean error, and its root-mean-square error in a change, were: density 3% low and 4% (32 cases, and 1 with no value); Young's modulus 14% low and 20% (32 cases); index 7% high and 11% (18 cases); dielectric constant κ 4% high and 24% (8 cases, and 2 with no value); Tauc gap 22% low and 29% (27 cases). Over amorphous materials of all sorts, they were 1% high and 2% for 50 bond lengths, and 1% high and 13% for 53 coordination numbers. Between like materials the Tauc gap did no better than predicting no change. There were too few cases to judge dielectric constant κ. No formation energy or thermal conductivity was compared.", "properties": {"density": {"bar": "met", "least_change_taken_as_resolved": "10%"}, "Young's modulus": {"bar": "missed, with an error in a change of 20%, against a bar of 13% and 44% for predicting no change", "least_change_taken_as_resolved": "22%"}, "refractive index": {"bar": "missed, with an error in a change of 11%, against a bar of 3.5% and 22% for predicting no change", "least_change_taken_as_resolved": "13%"}, "mean bond length": {"bar": "missed, with an error in a change of 2.7% among films, against a bar of 2% and 22% for predicting no change", "least_change_taken_as_resolved": "4%"}, "mean coordination number": {"bar": "missed, with an error in a change of 13% (15% among films), against a bar of 10% and 69% for predicting no change", "least_change_taken_as_resolved": "17%"}}, "failed": {"Tauc gap, between like materials": "an error in a change of 29%, against a bar of 9% and 24% for predicting no change"}}, "atoms_in_the_cell": {"As": 28, "Ga": 12, "Ge": 11, "Se": 49}, "density_g_per_cm3": 4.668, "youngs_modulus_gpa": 24.46, "mean_coordination": 2.88, "mean_bond_length_angstrom": 2.429, "formation_energy_ev_per_atom": -0.209, "refractive_index": 2.969, "tauc_gap_ev": 1.442, "bulk_modulus_gpa": 19.106, "shear_modulus_gpa": 9.506, "hse06_gap_between_levels_at_gamma_ev": 0.448, "failures": ["It gave no response to a field. Its gap in r²SCAN is under 0.25 eV, which is too narrow for a finite field."], "structure_from_the_learned_potential": {"cubic_cell_side_angstrom": 13.914, "positions_angstrom": {"As": [[9.554, 12.773, 12.085], [9.155, 9.22, 2.911], [11.744, 13.162, 9.491], [7.684, 1.027, 0.789], [8.964, 3.315, 11.084], [6.315, 6.084, 7.138], [12.639, 10.13, 8.194], [3.647, 4.429, 5.793], [5.124, 2.851, 12.366], [7.041, 6.69, 11.832], [2.211, 1.869, 11.928], [0.49, 0.161, 11.67], [8.471, 6.022, 13.828], [13.621, 0.766, 9.437], [1.309, 11.834, 12.989], [10.63, 8.681, 8.473], [5.747, 10.572, 4.178], [5.01, 0.555, 8.073], [1.985, 2.152, 0.458], [2.513, 2.102, 5.794], [12.372, 8.869, 4.898], [11.997, 12.292, 7.212], [6.876, 2.171, 8.545], [9.158, 3.645, 13.519], [8.932, 9.311, 0.403], [4.704, 8.302, 4.639], [11.471, 4.266, 12.801], [12.972, 11.203, 10.388]], "Ga": [[11.953, 4.593, 9.099], [12.384, 4.544, 5.747], [5.07, 7.345, 13.13], [3.603, 12.631, 5.475], [8.142, 11.757, 10.368], [3.726, 13.857, 11.571], [1.751, 13.686, 8.481], [9.607, 11.849, 6.866], [12.857, 7.78, 13.286], [3.586, 8.072, 9.726], [0.094, 2.584, 3.857], [5.02, 10.554, 12.692]], "Ge": [[6.766, 4.385, 11.291], [10.181, 11.454, 3.392], [9.269, 3.988, 6.809], [4.443, 9.203, 6.93], [13.832, 0.773, 0.911], [6.328, 3.621, 2.798], [1.353, 6.273, 4.554], [0.926, 5.886, 11.111], [10.954, 10.794, 11.691], [8.751, 11.802, 0.234], [1.656, 5.863, 13.513]], "Se": [[12.442, 11.152, 4.164], [0.947, 7.84, 0.673], [13.306, 7.713, 10.924], [9.302, 9.449, 6.69], [12.338, 1.554, 2.534], [2.277, 1.734, 3.455], [5.508, 2.142, 0.782], [6.73, 12.67, 1.102], [2.786, 12.251, 10.079], [5.962, 9.228, 0.589], [5.523, 11.335, 6.548], [5.981, 0.805, 11.406], [1.883, 5.723, 6.791], [13.465, 5.068, 3.591], [8.222, 13.056, 8.39], [11.645, 6.005, 0.458], [5.509, 4.01, 9.297], [10.305, 5.372, 10.87], [3.399, 8.797, 12.015], [3.104, 1.831, 8.721], [7.068, 5.771, 1.81], [8.107, 1.864, 2.955], [8.592, 6.024, 7.92], [6.8, 7.251, 5.06], [3.909, 5.484, 0.177], [13.614, 2.492, 6.215], [0.376, 12.346, 1.198], [3.619, 12.425, 13.624], [11.109, 7.854, 3.045], [5.893, 8.147, 8.587], [10.462, 12.845, 1.505], [4.807, 0.868, 5.6], [11.515, 9.788, 13.821], [3.711, 11.527, 3.37], [12.446, 6.223, 7.437], [13.849, 3.864, 10.366], [9.344, 9.475, 10.462], [10.226, 4.312, 4.73], [2.425, 9.353, 8.073], [0.458, 3.994, 0.512], [2.951, 5.8, 9.887], [3.322, 5.307, 3.58], [8.782, 12.691, 4.789], [7.268, 2.866, 6.268], [0.828, 8.588, 4.235], [10.669, 2.719, 8.235], [1.434, 12.731, 6.338], [12.484, 0.831, 12.862], [5.89, 11.109, 10.573]]}}, "structure_relaxed_by_dft": {"cubic_cell_side_angstrom": 13.933, "positions_angstrom": {"As": [[9.497, 12.87, 12.119], [9.252, 9.211, 2.922], [11.672, 13.258, 9.552], [7.623, 1.02, 0.842], [8.899, 3.376, 11.124], [6.409, 6.024, 7.105], [12.63, 10.206, 8.228], [3.904, 4.479, 5.68], [5.077, 2.886, 12.345], [6.977, 6.747, 11.866], [2.237, 1.882, 12.001], [0.481, 0.195, 11.704], [8.39, 6.112, 13.85], [13.62, 0.794, 9.458], [1.262, 11.893, 12.878], [10.648, 8.696, 8.561], [5.779, 10.488, 4.046], [5.038, 0.502, 8.026], [1.866, 2.203, 0.545], [2.697, 2.209, 5.73], [12.463, 8.848, 4.922], [11.924, 12.357, 7.261], [6.876, 2.161, 8.558], [9.066, 3.724, 13.562], [9.077, 9.374, 0.41], [4.735, 8.248, 4.61], [11.399, 4.301, 12.777], [12.943, 11.315, 10.417]], "Ga": [[11.988, 4.615, 9.162], [12.568, 4.583, 5.833], [5.0, 7.389, 13.176], [3.604, 12.514, 5.468], [8.088, 11.774, 10.455], [3.745, 13.863, 11.58], [1.615, 13.602, 8.424], [9.539, 11.857, 6.932], [12.847, 7.865, 13.272], [3.608, 8.022, 9.735], [0.132, 2.616, 3.841], [4.945, 10.555, 12.734]], "Ge": [[6.693, 4.442, 11.275], [10.227, 11.451, 3.444], [9.402, 3.828, 6.821], [4.504, 9.152, 6.916], [13.771, 0.75, 0.926], [6.144, 3.645, 2.745], [1.511, 6.347, 4.49], [0.897, 5.972, 11.172], [10.947, 10.906, 11.742], [8.772, 11.856, 0.281], [1.583, 5.956, 13.57]], "Se": [[12.471, 11.179, 4.31], [0.875, 7.936, 0.72], [13.3, 7.788, 10.908], [9.278, 9.447, 6.802], [12.335, 1.554, 2.619], [2.262, 1.54, 3.435], [5.429, 2.122, 0.741], [6.698, 12.699, 1.123], [2.801, 12.302, 10.034], [5.859, 9.269, 0.62], [5.608, 11.278, 6.44], [5.962, 0.838, 11.38], [2.148, 5.756, 6.725], [13.573, 5.125, 3.647], [8.151, 13.078, 8.466], [11.659, 6.059, 0.407], [5.461, 4.014, 9.238], [10.274, 5.432, 10.845], [3.329, 8.801, 12.0], [2.978, 1.813, 8.351], [6.967, 5.783, 1.815], [7.852, 1.862, 3.06], [8.741, 5.945, 7.775], [6.872, 7.257, 5.074], [3.832, 5.508, 0.191], [0.018, 2.539, 6.252], [0.339, 12.36, 1.149], [3.544, 12.472, 13.611], [11.242, 7.876, 3.026], [5.911, 8.069, 8.589], [10.471, 12.904, 1.583], [4.87, 0.742, 5.573], [11.558, 9.905, 13.888], [3.742, 11.52, 3.312], [12.593, 6.241, 7.514], [13.814, 3.917, 10.547], [9.372, 9.509, 10.561], [10.497, 4.021, 4.773], [2.481, 9.33, 8.068], [0.349, 4.045, 0.519], [2.901, 5.765, 9.926], [3.459, 5.268, 3.474], [8.745, 12.651, 4.803], [7.41, 2.69, 6.265], [0.936, 8.651, 4.265], [10.813, 2.663, 8.321], [1.422, 12.547, 6.316], [12.467, 0.845, 12.864], [5.864, 11.044, 10.613]]}}, "run_times": ["melt and quench on a learned NEP in LAMMPS, and an anneal on PET-MAD-S 1.6, 6 runs (100 atoms): 850 to 1,351 s each on 4 vCPUs (AMD EPYC, Intel Xeon).", "r²SCAN+rVV10 relaxation in VASP, 6 runs (100 atoms): 385 to 991 s each on 16 vCPUs (AMD EPYC, Intel Xeon).", "r²SCAN response to a field in VASP, with no result, 2 runs: 66 to 90 s each on 16 vCPUs (AMD EPYC, Intel Xeon).", "r²SCAN+rVV10 elastic constants in VASP, 6 runs (100 atoms): 727 to 1,283 s each on 16 vCPUs (AMD EPYC, Intel Xeon).", "HSE06 levels in VASP, 4 runs (100 atoms): 212 to 287 s each on 16 vCPUs (AMD EPYC).", "r²SCAN optical spectrum in VASP, 4 runs (100 atoms): 710 to 791 s each on 16 vCPUs (AMD EPYC, Intel Xeon).", "r²SCAN response to a field in VASP, 2 runs (100 atoms): 1,192 to 3,056 s each on 16 vCPUs (AMD EPYC, Intel Xeon).", "r²SCAN+rVV10 force constants in VASP, 2 runs (100 atoms): 380 to 541 s each on 16 vCPUs (AMD EPYC, Intel Xeon)."]}